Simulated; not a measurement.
{"formula": "RaGaAlO4", "space_group": "P321", "property": "spin–orbit splittings at the band edges", "method": {"name": "r²SCAN with spin–orbit coupling", "program": "dft", "known_error": "In our tests on 11 semiconductors with no atom heavier than tellurium, r²SCAN's split-off energies were typically 5% under the measured ones (in Carrier and Wei, arXiv:cond-mat/0403409), while its gaps are usually too narrow, and its spin splittings have had only one test against measurement (Sakano et al., arXiv:1205.3005)."}, "notes": ["The bands, and so the gap, were made self-consistent with spin–orbit coupling, with no atom moved.", "Coordinates of k are in the reciprocal axes of the conventional cell.", "The remaining notes are on the crystal's structure and ground state.", "Nearly all the compounds of Ra from which the hull is built are copies of like elements' compounds, so a missing competing phase is likelier than usual.", "The gap in r²SCAN is typically 20 to 30% too narrow, by our tests."], "values": {"r²SCAN_gap_without_the_coupling_eV": 3.86, "r²SCAN_gap_with_the_coupling_eV": 3.84, "valence_top_at": "near k = (0.25, 0.25, 0)", "conduction_bottom_at": "Γ", "valence_spin_splitting_meV": 39, "conduction_spin_splitting_meV": 0, "conduction_spin_splitting_coefficient_α_eV_Å": "under 0.05"}, "structure": {"cell": {"a": 5.321, "c": 9.117}, "sites": [["Ra", "2c", 0, 0, 0.2468], ["Ga", "2d", "1/3", "2/3", 0.4461], ["Al", "2d", "1/3", "2/3", 0.0531], ["O", "2d", "1/3", "2/3", 0.2452], ["O", "3e", 0.3683, 0, 0], ["O", "3f", 0.6632, 0, 0.5]], "relaxed_in": "r²SCAN", "starting_structure": "a guess, made by putting other elements into another crystal's structure, with its cell estimated from like compounds, by learned potentials and a fit to DFT's volumes"}, "ground_state": {"method": "r²SCAN", "program": "dft", "energy_above_hull_meV_per_atom": 6, "magnetic_order": "none"}, "notes_on_the_results": {"notes": ["Without the coupling, neither edge is a threefold level that lies clear of the other bands, so no split-off energy is given.", "Spins at the valence edge: the band's two branches lie 39 meV apart. The edge is a valley away from the k-points at which time reversal makes them meet, so it has no linear coefficient. Of such points the band comes nearest to the edge at M, 15 meV lower, near which its branches part by 2αk, with α of 0.13 eV Å roughly along [3 1 −1], 0.05 along [0 1 0], and next to nothing at right angles to both.", "Spins at the conduction edge: the band's two branches lie within 1 meV of each other. Near Γ they have no splitting that is linear in k, or one with a coefficient under 0.05 eV Å.", "The remaining notes are on the crystal's structure and ground state.", "The crystal's relaxation began in space group C2 with 14 atoms in the primitive cell, and ended within 0.03 Å of the higher symmetry of space group P321."]}, "run_times": {"this_property": ["r²SCAN+SOC single point with band energies (14 atoms, 50 k-points, with a search for the band edges over many further k-points): 10 min on 16 vCPUs (Intel Xeon)."]}}